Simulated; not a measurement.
{"formula": "Ca2HoUO6", "space_group": "R3", "property": "band gap", "method": {"name": "HSE06, without phonons or spin–orbit coupling", "program": "our DFT code", "known_error": "We have no test on such magnets, and in our tests on four magnetic dioxides of actinides HSE06 missed the measured gap by 0.3 eV on average."}, "notes": ["HSE06's band edges were sought on its k-mesh, at points where the ground state's bands lie at or near their edges, and where its own levels pointed to a narrower gap. So a place that symmetry doesn't fix is usually taken from those bands, and is only rough.", "Real 4f levels can lie within the gap, and absorb light below it.", "Spin–orbit coupling, which is left out, splits a partly filled f shell, and may change this gap markedly.", "Coordinates of k are in the reciprocal axes of the conventional cell.", "The remaining notes are on the crystal's structure and ground state.", "Ho is calculated as trivalent, with its 4f electrons held in the core, so their moment and levels are left out. Its PAW file is pslibrary's, regenerated with an added f projector that was set by agreement with VASP.", "The ground state's moments on uranium are the spins alone, without the orbital moments that spin–orbit coupling brings. The real moments on uranium, and their order, may be quite different, or they may vanish.", "The ground state's band edges weren't searched for again with spin–orbit coupling, so its gap with that may be too wide. VASP's runs for spin–orbit coupling didn't start from the ground state's filling of the orbitals, and with a U they may have ended in others.", "The ground state's values with spin–orbit coupling are our DFT code's without it, plus the changes that VASP finds in r²SCAN+U, since our DFT code can't add it with our PAW files that hold 4f electrons in the core.", "r²SCAN+U can choose the wrong magnetic order, or give one to a crystal that really has none."], "caution": "The crystal's structure or ground state is in some doubt; see the notes after the results.", "structure": {"cell": {"a": 5.817, "c": 14.93}, "sites": [["Ca", "3a", 0, 0, 0], ["Ca", "3a", 0, 0, 0.4966], ["Ho", "3a", 0, 0, 0.2188], ["U", "3a", 0, 0, 0.7148], ["O", "9b", 0.0578, 0.3494, 0.7845], ["O", "9b", 0.0637, 0.6982, 0.2879]], "relaxed_in": "r²SCAN+U (U = 1 eV on uranium)", "starting_structure": "a calculated one from the Alexandria database"}, "values": {"band_gap_eV": 4.06, "gap_type": "direct", "valence_top_at": "near k = (0, 0, 1.18)", "conduction_bottom_at": "near k = (0, 0, 1.18)", "least_direct_gap_eV": 4.06, "band_gap_with_spin_orbit_eV": null, "sizes_of_the_largest_moments_within_atomic_spheres_μB": {"U": 0.88}}, "ground_state": {"method": "r²SCAN+U", "program": "our DFT code", "energy_above_hull_meV_per_atom": 2, "band_gap_eV": 2.77, "band_gap_with_spin_orbit_eV": 2.43, "magnetic_order_without_4f_moments": "ferromagnetic", "kind_of_order_is_decided_in_this_method": false}, "notes_on_the_results": {"notes": ["Both edges belong to the majority spin.", "The valence bands are as high at a point near k = (0.25, 0.25, 1.5), to within 0.01 eV.", "HSE06 with spin–orbit coupling isn't set up here for magnets. The change that the coupling makes in VASP's r²SCAN+U would leave a gap of 3.73 eV, but what it does to this partly filled shell there needn't hold in HSE06.", "The remaining notes are on the crystal's structure and ground state.", "The magnetic order is undecided, since the lowest states are too close to rank with confidence.", "The gap depends on the order: in r²SCAN+U and on the same k-points, another state, with opposed spins and no net moment, has a gap that is 0.09 eV wider."]}, "run_times": {"this_property": ["Our DFT code, HSE06 single point with band energies, 2 runs (10 atoms, 4×4×4 k-mesh, bands at 3 k-points, spin-polarised): 87 s to 1.8 min each on 16 vCPUs (Intel Xeon).", "Our DFT code, PBEsol+U single point, 2 runs (10 atoms, 16 k-points, spin-polarised): 10 to 12 s each on 4 vCPUs (Intel Xeon).", "Our DFT code, PBEsol+U search for the lowest filling of the orbitals (10 atoms, 16 k-points, spin-polarised, light settings): 11 s on 4 vCPUs (Intel Xeon).", "Together these used 55 vCPU-minutes."]}}